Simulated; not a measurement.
{"formula": "BaGa2Si2O8", "space_group": "C2/c", "property": "point defect", "of": {"defect": "Tb on Ba's site"}, "method": {"name": "r²SCAN supercell at one k-point, searched from several starting structures in PBEsol, relaxed in VASP, given its energies by single points in our DFT code, corrected for its size, and set against HSE06's band edges, with the 4f electrons of Tb held in the core, as many as Tb³⁺ has", "program": "VASP 6.6.1 for the supercells' structures, with our DFT code for their energies, our DFT code for the band edges and the permittivity, and pydefect 0.10.1 for the correction", "known_error": "This sort of defect wasn't checked systematically, but donors' levels deeper than 0.1 eV were 0.4 eV from measured ones on average, and anion vacancies' 0.6 eV; any level at which the 4f shell of Tb gains or loses an electron is missing, and so is any charge that needs one; formation energies were 0.5 eV off for Schottky and Frenkel pairs, nearly all in halides, and a like calculation of neutral oxygen vacancies was 0.8 eV off. All those tests but the oxygen vacancies' had VASP's energies for the supercells, and not our DFT code's. The cells weren't relaxed again in our DFT code, which would usually change the energies only slightly."}, "notes": ["Charges from +1 to −1 were calculated, in a supercell of 104 atoms whose images lie 12.0 Å apart. There, at one mean-value k-point, away from Γ, VASP relaxed eleven defect structures with PBEsol, and then, with r²SCAN, the best at each charge that the defect held. A relaxation stops, often at its first step in the second functional, once it is predicted to gain under 4 meV more in the first or 8 meV in the second, and that gain is counted. One that runs out of steps may have up to 50 meV left. The size correction (after Kumagai and Oba) uses a static permittivity of 6.3 to 9.7 by axis.", "The competing phases have Tb only as trivalent, so a real phase with another valence could raise the defect's least cost.", "The 4f electrons of Tb are held in the core, so any band edge, level or trapping that they would bring is left out.", "The remaining notes are on the crystal's structure and ground state.", "A real form can lie above another if it is made at high pressure or temperature. DFT can also misrank two forms, as r²SCAN puts rutile above anatase, and hcp Co above bcc.", "The gap in r²SCAN is typically 20 to 30% too narrow, by our tests."], "caution": "Some of these results are doubtful; see the notes after them.", "structure": {"cell": {"a": 13.497, "b": 13.243, "c": 8.75, "beta": 100.86}, "sites": [["Ba", "8f", 0.1861, 0.2499, 0.2157], ["Ga", "8f", 0.0762, 0.1239, 0.534], ["Ga", "8f", 0.1301, 0.434, 0.886], ["Si", "8f", 0.0766, 0.3621, 0.5204], ["Si", "8f", 0.1444, 0.0706, 0.9046], ["O", "8f", 0.0447, 0.3676, 0.9917], ["O", "8f", 0.0604, 0.1172, 0.9967], ["O", "8f", 0.1072, 0.2496, 0.4689], ["O", "8f", 0.1159, 0.4308, 0.3894], ["O", "8f", 0.1353, 0.051, 0.3984], ["O", "8f", 0.1376, 0.3838, 0.6951], ["O", "8f", 0.1425, 0.1187, 0.7341], ["O", "8f", 0.2499, 0.1159, 0.0043]], "relaxed_in": "r²SCAN", "starting_structure": "a measured one from the Crystallography Open Database"}, "values": {"host_band_gap_eV": 6.0, "stable_charges": null, "transition_levels": [{"charges": "+1/0", "above_valence_band_eV": null, "below_conduction_band_eV": null}, {"charges": "0/-1", "above_valence_band_eV": null, "below_conduction_band_eV": null}], "formation_energy_with_fermi_level_at_valence_band_top_eV": {"+1": -1.93, "0": null, "-1": 7.99}, "formation_energy_with_fermi_level_in_mid_gap_eV": 1.07, "growth_for_these_energies": {"favours_the_defect": "most", "chemical_potentials_from_elements_at_0_K_eV": {"Tb": -5.2, "Ba": -4.21}, "in_equilibrium_with": ["solid Ga₂O₃ from the Materials Project", "solid GaO from our own calculations", "solid SiO₂ from the Materials Project", "solid Tb₂Si₂O₇ from the Materials Project"]}, "unpaired_electrons_outside_4f_shells": {"+1": 0, "0": 1, "-1": 0}}, "ground_state": {"method": "r²SCAN", "program": "our DFT code", "energy_above_hull_meV_per_atom": 10, "magnetic_order": "none"}, "notes_on_the_results": {"notes": ["Aligned by the mean electrostatic potential, HSE06's valence-band top lies 0.84 eV below r²SCAN's, and its conduction-band bottom 0.37 eV above r²SCAN's, whose gap is 4.80 eV with the supercell's settings. Unless it is said below, a deep level stays put while those edges move, so its depth changes by that edge's shift.", "The formation energies and levels are from single points in our DFT code with r²SCAN, at the same k-point, on the structures that VASP relaxed: the perfect cell's and the defect's at charges of +1, 0 and −1, and also as the trapped electron distorts it. The elements' energies are our DFT code's too, as the chemical potentials are. The structures, the spins, the orbitals that decide which states count and the relaxation that follows a capture are VASP's. So are r²SCAN's own gap and band edges above. Our DFT code holds the 4f electrons of Tb in the core too, with an f projector that was set by agreement with VASP.", "The charges' crossing (+1/−1) lies 4.96 eV above the valence-band top.", "At a charge of +1, it has 8 O at 2.31 to 3.06 Å, where Ba had 8 O at 2.63 to 3.08 Å, and lies 0.4 Å off the site. At a charge of −1, it has 7 O at 2.16 to 2.74 Å, where Ba had 8 O at 2.63 to 3.08 Å (of which 1 O is now 3.76 Å away), and lies 0.7 Å off the site, and one Ga atom has moved 0.8 Å away from the defect's site. At a charge of 0 the defect has the localised electron. 46% of its orbital is on one Ga, with 35% in all on three O nearby. The Ga's 4 bonds to O, of 1.80 to 1.91 Å, lengthen by between 0.07 and 0.29 Å. The Ga moves 0.34 Å relative to those neighbours.", "The following capture's numbers are only for information, and aren't settled, since the energy of one of its two charges isn't. At a charge of 0 the defect can capture a hole from the valence-band top, which frees 4.62 eV. The atoms then move, by 7.6 amu^½ Å in mass-weighted distance, and give 2.09 eV to phonons, so the emission peaks at 2.53 eV. Of that relaxation, 0.40 eV is the correction for the cell's size, mostly for the ions' polarisation beyond it. The motion and its forces are only those within the cell. By the forces that set off that motion, the phonons' mean energy is 55 meV, and so the Huang–Rhys factor is 38. That makes the band 0.80 eV wide at half its height in the cold, and 0.90 eV at 300 K. The two states' parabolas cross 0.76 eV up, which is the classical barrier to capture without light. Any error in HSE06's gap passes into these energies.", "At a charge of 0 the electron is loosely trapped. In our tests such ones came out up to 1.1 eV deeper than in HSE06, so that charge's energy and levels aren't settled.", "These numbers aren't settled, and are only for information. The charges that came out stable are +1, 0 and −1. With the Fermi level at the valence-band top, the formation energy came out at 2.69 eV at a charge of 0. A localised carrier's energy is from an orbital of the distorted cell without it, and moves with its band edge from r²SCAN to HSE06. Counted from the valence-band top, the runs put the level (+1/0) at 4.62 eV and the level (0/−1) at 5.30 eV.", "O₂ is taken as no richer than at 1000 K and 1 bar, and all else is at 0 K. With the Fermi level less than 1.93 eV above the valence-band top its energy is below zero, so it would form until it had pushed the Fermi level back.", "Only the nearest neighbours are listed, so longer bonds may be left out. HSE06 often makes so wide a gap too narrow, by a few tenths of an eV or, in the widest, by over 2 eV, so levels may lie further from one edge or both than is given, and one just inside the true gap may be missed. The edges' error also passes into the formation energies of charged states, and of those with a shallow or localised carrier.", "The remaining notes are on the crystal's structure and ground state.", "The crystal lies 10 meV per atom above another structure of this formula, one built by analogy with a form of BaAl₂Si₂O₈, in space group P2_1/c."]}, "run_times": {"this_property": ["Our DFT code, r²SCAN single point, 5 runs: from 15 s (52 atoms, 18 k-points) to 66 s (104 atoms, 1 k-point, charged cell) on 16 vCPUs, summing to 3.7 min.", "Our DFT code, r²SCAN single point (104 atoms, 1 k-point): 87 s on 4 vCPUs (Intel Xeon).", "Our DFT code, HSE06 single point (52 atoms, 8 k-points): 4.4 min on 32 vCPUs (AMD EPYC).", "Our DFT code, r²SCAN single point with band energies (52 atoms, 30 k-points, bands at 4 k-points): 23 s on 16 vCPUs (AMD EPYC).", "Our DFT code, r²SCAN single point with band energies (52 atoms, 30 k-points, bands at 12 k-points): 86 s on 4 vCPUs (Intel Xeon).", "Our DFT code, r²SCAN DFPT Γ-point phonons, permittivity and Born charges with their ground state (52 atoms, 18 k-points, further k-points of its own for the field's response): 5.2 min on 16 vCPUs (Intel Xeon).", "pydefect, finite-size charge corrections, 19 runs: 2 to 3 s each on 4 vCPUs, summing to 44 s.", "Its runs, timed or not, include those on the perfect crystal, and any on an element, but not those behind its hull of competing phases."]}}